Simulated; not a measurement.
{"title": "A matched pair for the selective deposition of HfO₂: Hf(MeCp)₂Me(OMe), with no inhibitor, on Co(0001) and on SiO₂", "precursor": "Hf(MeCp)₂Me(OMe) [methoxo(methyl)bis(methylcyclopentadienyl)hafnium]", "series": ["Selective deposition: Hf(MeCp)₂Me(OMe) [methoxo(methyl)bis(methylcyclopentadienyl)hafnium], with no inhibitor, on two surfaces. The first is each member in turn, and the second is amorphous SiO₂ with 4.1 OH per nm²", "Selective deposition: each precursor, with no inhibitor, on two surfaces. The first is bare Co(0001), and the second is amorphous SiO₂ with 4.1 OH per nm²"], "method": "Plane-wave PAW DFT, on periodic slabs. Learned potentials quenched any glass and proposed the poses and paths, and r²SCAN+rVV10 refined the lowest, so it gives the structures, bond lengths and charges. The other functionals' energies are single points on those structures, with hybrids only where the slab has a gap. A lower pose or path may exist, and only a few sorts of first reaction were searched.", "known_errors": "Such calculations failed our test of whether they predict a measured selectivity. A kinetic rule, which we fixed beforehand, turned their energies into a call of growth on one surface, on the other, or with no selectivity. It was right for 22 of 50 published cases (44%), where always saying “no selectivity” is right for 25. Of the 25 selective cases it got 6 and had 3 backwards, and it called 9 of the other 25 selective. Where all the functionals agreed it was right for 19 of 38. On 24 further cases it got 11, as does that same guess. This tests the slabs, the energies and that rule together, and says nothing of any one energy's accuracy. The simpler comparisons of rates that are given here weren't tested themselves, and neither they nor the methods' agreement should be read as a forecast of whether or where a film grows. Each surface is one small, ideal patch, which is taken to stay as it is. A rate is that of the most reactive site that was found, however scarce, so a face with few such sites can seem as reactive as one with many. Steps, grain boundaries, dirt, later reactions, the precursor's decomposition in the gas and the growth of nuclei are left out, so a ratio of first steps' rates isn't a film's selectivity. This method's transition states missed our check against measurements: r²SCAN+rVV10 put 18 of 19, mostly of small molecules on silicon and metals, lower against the gas than experiments do, and was off by 0.38 eV on average (76% of their mean size, or 3.7 decades in a rate at 250 °C), and rev-vdW-DF2 by 0.30 eV (59%). A second check judged r²SCAN+rVV10's mean errors by pass marks that we fixed beforehand. Its measurements are mostly of small molecules, and its desorptions mostly of weakly bound ones, near 200 K. The 55 free-energy barriers to desorption from metals were 22% off, mostly too high, which passes, but is no better than guessing one value for all (rev-vdW-DF2 was 30% off, mostly too low, and misses). Without Au and Ag r²SCAN+rVV10's error is 32%, which would miss. The 31 on bare oxides and graphite were 18% off, which passes (rev-vdW-DF2 was 29% off, and misses). The 20 prefactors of desorption were 1.5 decades off, mostly too high, which only just passes, but is no better than guessing one value for all. The 16 free-energy barriers to a first reaction on metals were 26% off, mostly too low, which misses (rev-vdW-DF2 was 26% off, mostly too low, and misses). The 14 free-energy barriers to a layer's decomposition on metals were 51% off, mostly too high, which misses, and is no better than guessing one value for all (rev-vdW-DF2 was 50% off, and misses). The worst was four times too high, in a perfect layer that left its fragments no free site, and 3 more layers gave no value. The 10 chances that a precursor reacts at a collision were 4.2 decades off, too high in 8, which misses, and is no better than guessing one value for all (rev-vdW-DF2 was 4.0 decades off, too high in 8, and misses). About half of those references are our estimates from the dose that saturates a face, whereas the calculation is for its best site. The 12 chances that H₂ or CH₄ reacts at a collision with a metal were 1.6 decades off, too high in 12, which passes (rev-vdW-DF2 was 1.0 decades off, too high in 10, and passes). The 43 full layers' densities were 27% off, which misses. On metals the outcome was right for 42 of 43 molecules that react on heating, and 18 of 27 that leave whole, which misses. Another 5 of its slowest cases hadn't ended. No rate was checked for a precursor of Mo, Ru or Hf, on a native oxide, or for any precursor on a layer. The SiO₂ slab isn't in its lowest form. The values here count from the slab as it was prepared, unless they say otherwise.", "definitions": "Energies are electronic ones, in eV, with no zero-point term. A binding energy, a top and a reaction energy count from the surface and the molecule apart, and are negative where they lie lower. A reaction's top is its highest saddle, or what stands in for one, and its products may lie higher still. Its barrier is that top above the whole molecule's bound state, as it's given. No barrier was searched between that state and the gas or a path's start, so the desorption barrier is taken as the binding's size. A reaction's values are those of the site where its path was followed, and its product may lie lower at another. A table of the fastest reaction's rates takes each method's own fastest at each temperature. A star marks what is bound to the surface, and ·H a molecule or ligand that has taken up a hydrogen.", "rates": {"about": "Rates are by transition-state theory, from each named method's energies on r²SCAN+rVV10's structures, with a value for each temperature. The spread is the range of the methods' logarithms. rev-vdW-DF2 and optB88-vdW are close kin, so their agreement shows little. Gases are ideal, with their translation, rigid rotation, symmetry number and spin. Calculated vibrations are r²SCAN+rVV10's harmonic ones, of the whole molecule and of the surface's light atoms that it engages. A small imaginary one counts as real, and any under 50 cm⁻¹ is raised to that. Estimated vibrations come from a rule of ours, which turns a gas's rigid motions into soft vibrations and is fitted to calculated ones, so their prefactors are only typical ones. On 919 calculated states, most of them outside that fit, it misses the free energy's thermal part by 12% on average (about 13-fold in a rate at 280 °C), and by far more with bulky ligands, so it's shifted to match a like calculated state where there is one. Every site is taken to cover 0.2 nm², to match the calculated one, to ignore its neighbours and to trap each molecule that strikes it while it's empty. Desorption follows from that by detailed balance. “At once” marks a constant over kT/h, about 10¹³ s⁻¹, where this theory fails and no spread is given. A reaction's rate is how fast an unreacted site is converted for good, if that were its only reaction. A product can fall back until its by-product leaves, or until a further step uses it up, which is assumed to take a second. Only the time that a site spends unreacted is counted, so a rate can exceed that step's. An H atom that splits off an arriving molecule on a metal is assumed not to return. The rate includes the wait for a molecule, so it can't exceed the collisions, and methods that all reach that limit may still differ on the barrier. Tunnelling, other conformers and a weakly bound molecule's free gliding are left out, so the spread isn't the whole error. These are single steps on an ideal face, and not rates of growth.", "celsius": [150, 250, 350], "pressures_Pa": {"precursor": 10}}, "surfaces": {"Co(0001)": {"is": "bare Co(0001)", "work_function_eV": {"r²SCAN+rVV10": 5.1}}, "SiO₂": {"is": "amorphous SiO₂ with 4.1 OH per nm²", "note": "This is one patch of 1.5 nm² of one glass, whose sites differ from each other and from other patches'. It has strained small rings, and hollows about 5 Å deep.", "its_form_here": "These are the values of another form of the surface, 0.02 eV below the prepared one in r²SCAN+rVV10, to which it relaxed once a molecule was taken off.", "slab's_band_edges_from_the_vacuum_eV": {"r²SCAN+rVV10": {"highest_filled": -7.93, "lowest_empty": -1.73}, "HSE06-D3(BJ)": {"highest_filled": -8.87, "lowest_empty": -1.54}}}}, "precursor_on_the_clean_surfaces": {"Co(0001)": {"cell": "1.47 nm², 112 atoms before the gas, 3×3 k-points and 540 eV", "whole_molecule": {"held_by": "3 bonds between its C and the face's Co", "shortest_distances_Å": {"its C to the face's Co": 2.23}, "its_most_stretched_bond": "Hf–C, by 9%", "bader_charge_of_the_bound_molecule_e": 0.11, "binding_energy_eV": {"r²SCAN+rVV10": -1.61, "rev-vdW-DF2": -1.25, "optB88-vdW": -1.31, "spread": "0.36 eV (22%)"}, "vibrations": "calculated", "desorption": {"log10_prefactor_per_second_at_250_C": 19.1, "log10_rate_constant_per_second": {"r²SCAN+rVV10": [0.4, 4.0, 6.4], "rev-vdW-DF2": [4.7, 7.5, 9.4], "optB88-vdW": [4.0, 6.9, 8.9], "spread": [4.3, 3.5, 3.0]}}}, "fastest_reaction_by_r²SCAN+rVV10_at_250_C": {"equation": "Hf(MeCp)₂Me(OMe) → C₁₄H₁₉HfO* + H*, by C–H scission", "sort": "scission of one of its C–H bonds", "lengths_at_its_top_Å": {"C–H, parting": 1.45}, "bader_charge_of_the_gas's_atoms_at_its_end_e": -0.76, "barrier_eV": {"r²SCAN+rVV10": 0.7, "rev-vdW-DF2": 0.64, "optB88-vdW": 0.68, "spread": "0.06 eV (9%)"}, "top_eV": {"r²SCAN+rVV10": -0.91, "rev-vdW-DF2": -0.6, "optB88-vdW": -0.63, "spread": "0.31 eV (34%)"}, "reaction_energy_eV": {"r²SCAN+rVV10": -2.19, "rev-vdW-DF2": -1.65, "optB88-vdW": -1.68, "spread": "0.54 eV (25%)"}, "vibrations": "calculated", "log10_prefactor_per_second_at_250_C": 12.5}, "log10_rate_of_the_fastest_reaction_per_site_per_second": {"r²SCAN+rVV10": [4.1, 4.1, 4.0], "rev-vdW-DF2": [4.1, 3.8, 2.9], "optB88-vdW": [4.1, 3.9, 3.1], "spread": [0.0, 0.3, 1.1]}, "other_reactions": [{"equation": "Hf(MeCp)₂Me(OMe) → Hf(MeCp)₂Me* + OMe*", "doubts": ["Some of these results are doubtful; see the notes after them."], "r²SCAN+rVV10": {"top_eV": -1.22, "reaction_energy_eV": -1.37}, "notes_on_the_results": {"doubts": ["At 250 °C its product mostly falls back.", "Its saddle is DFT's version of a proposed path's top, and wasn't joined to the reactants and the product, so a higher one may lie on the way.", "Its reaction energy is that of a lower form of the product, to which no way was calculated."]}}]}, "SiO₂": {"cell": "1.45 nm², 101 atoms before the gas, 1×1 k-points and 540 eV", "whole_molecule": {"held_by": "1 hydrogen bond between its O and the face's H", "shortest_distances_Å": {"its O to the face's H": 1.56}, "its_most_stretched_bond": "Hf–O, by 4%", "bader_charge_of_the_bound_molecule_e": 0.09, "binding_energy_eV": {"r²SCAN+rVV10": -1.55, "rev-vdW-DF2": -1.45, "optB88-vdW": -1.84, "HSE06-D3(BJ)": -1.7, "ωB97M-V": -1.61, "spread": "0.39 eV (25%)"}, "vibrations": "calculated", "desorption": {"log10_prefactor_per_second_at_250_C": 20.0, "log10_rate_constant_per_second": {"r²SCAN+rVV10": [2.6, 6.0, 8.2], "rev-vdW-DF2": [3.8, 6.9, 9.0], "optB88-vdW": [-0.9, 3.1, 5.8], "HSE06-D3(BJ)": [0.8, 4.5, 6.9], "ωB97M-V": [1.9, 5.4, 7.7], "spread": [4.7, 3.8, 3.2]}}}, "fastest_reaction_by_r²SCAN+rVV10_at_250_C": {"equation": "O–H* + Hf(MeCp)₂Me(OMe) → O–Hf(MeCp)₂(OMe)* + CH₄", "doubts": ["Some of these results are doubtful; see the notes after them."], "sort": "exchange of its Me with the face's O–H", "lengths_at_its_top_Å": {"O–H, parting": 1.29, "Hf–C, parting": 2.41, "H–C, forming": 1.38, "Hf–O, forming": 3.57}, "barrier_eV": {"r²SCAN+rVV10": 0.81, "rev-vdW-DF2": 0.73, "optB88-vdW": 0.78, "HSE06-D3(BJ)": 0.91, "ωB97M-V": 1.0, "spread": "0.27 eV (33%)"}, "top_eV": {"r²SCAN+rVV10": -0.73, "rev-vdW-DF2": -0.72, "optB88-vdW": -1.06, "HSE06-D3(BJ)": -0.8, "ωB97M-V": -0.61, "spread": "0.45 eV (62%)"}, "reaction_energy_with_the_by_product_in_the_gas_eV": {"r²SCAN+rVV10": -2.88, "rev-vdW-DF2": -2.74, "optB88-vdW": -3.15, "HSE06-D3(BJ)": -2.94, "ωB97M-V": -2.95, "spread": "0.41 eV (14%)"}, "desorption_barrier_of_the_by_product_eV": "The products lie under 0.1 eV higher apart than where the path ended, which may be a strained state.", "vibrations": "calculated and estimated", "log10_prefactor_per_second_at_250_C": 12.4, "notes_on_the_results": {"doubts": ["Another proposed path, which might be lower, came to nothing in DFT."]}}, "log10_rate_of_the_fastest_reaction_per_site_per_second": {"r²SCAN+rVV10": [3.4, 3.3, 2.2], "rev-vdW-DF2": [3.9, 3.1, 2.1], "optB88-vdW": [3.7, 4.1, 4.0], "HSE06-D3(BJ)": [2.4, 3.6, 2.7], "ωB97M-V": [2.5, 2.9, 1.7], "spread": [1.5, 1.2, 2.3]}, "other_reactions": [{"equation": "O–H* + Hf(MeCp)₂Me(OMe) → O–Hf(MeCp)₂Me* + MeOH", "r²SCAN+rVV10": {"top_eV": -0.81, "reaction_energy_with_the_by_product_in_the_gas_eV": -1.07}}]}}, "comparison": {"about": "These are calculated steps on ideal slabs, and no forecast of whether or where a film grows, even where the methods agree. A rule that we built on such steps called 22 of 50 published cases of selective deposition rightly (44%), where always saying “no selectivity” gets 25. What follows comes from the same states as the rates above. The precursor's uptake is how often an empty site gains it for at least a second. Where the bound molecule stays that long, every collision is assumed to count, less any that a calculated saddle before that state turns back. Otherwise it's the collisions times the chance of its likeliest reaction that leaves its central atom there. It has a range where a product can fall back or carry that atom off, or where the whole molecule, if it ignored its neighbours, would fill most sites but leaves within a second, as the further step that uses that state up takes a second or no time. Where r²SCAN+rVV10 has a by-product leave within that second, its calculated exit is the further step, and gives no range.", "log10_of_the_precursor's_uptake_on_Co(0001)_over_that_on_SiO₂": {"r²SCAN+rVV10": [0.1, 0.8, 1.8], "rev-vdW-DF2": [0.1, 0.6, 0.9], "optB88-vdW": [0.0, -0.2, -0.8], "spread": [0.1, 1.0, 2.6]}, "at_250_C": "By r²SCAN+rVV10, on Co(0001) the precursor is taken up by reacting (Hf(MeCp)₂Me(OMe) → C₁₄H₁₉HfO* + H*, by C–H scission), at about 10^4 s⁻¹. On SiO₂ the precursor is taken up by reacting (O–H* + Hf(MeCp)₂Me(OMe) → O–Hf(MeCp)₂(OMe)* + CH₄), at about 10^3 s⁻¹. Its calculated uptake is within tenfold on the two by all 3 methods. It's over 1 s⁻¹ on both by all 3 methods."}, "run_times": {"about": "Measured hours of all the calculations that this pair draws on, most of which other records share. A card is a GPU.", "programs": ["dft", "dft", "PET-MAD-S 1.6.0", "PET-OMat-S 1.0.0", "simple-dftd3 1.7"], "r²SCAN+rVV10": {"core_hours": 6245.23}, "rev-vdW-DF2": {"core_hours": 64.29}, "optB88-vdW": {"core_hours": 58.63}, "HSE06-D3(BJ)": {"core_hours": 0.08, "card_hours": 0.05}, "ωB97M-V": {"core_hours": 0.22, "card_hours": 0.12}, "searches, and other runs": {"core_hours": 434.76, "card_hours": 0.09}}}